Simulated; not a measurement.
{"formula": "CaCuTeF", "space_group": "P4/nmm", "property": "Seebeck coefficient against doping and temperature", "of": {"carriers": "electrons"}, "method": {"name": "Boltzmann equation at a constant relaxation time, on HSE06's bands with spin–orbit coupling", "program": "The DFT code and BoltzTraP2 26.3.1", "known_error": "In our only tests with gaps over 1 eV in r²SCAN, on three oxides and TiCoSb, whose gaps reach 2.2 eV, it fell short of all 14 measured coefficients, typically by a third. Our tests had bands that were fitted to HSE06's levels at fewer k-points. Our checks add no k-points between the lines that a note describes, so a value can occasionally be off by several times what they show, above all where many bands cross near an edge, as in a supercell."}, "notes": ["Each mass is that of one parabolic band with as many electrons and the same conductivity or Seebeck coefficient.", "The values without an axis are for grains of all orientations side by side.", "While one sign of carrier conducts, the coefficient depends on how the relaxation time changes with energy, and not on its length. The second set of values has scattering in proportion to the density of states, which in doped crystals missed measurements by more, nearly always falling short, and sometimes had the wrong sign.", "Doping only moves the Fermi level in the static crystal's bands, which is crude at 10²¹ per cm³. Phonon drag and polarons are left out, and whether the crystal can be so doped or so heated isn't calculated.", "The remaining notes are on the crystal's structure and ground state.", "r²SCAN puts Cu's and Ag's filled d levels too high, so such a compound's gap is typically 0.6 to 1.1 eV too narrow, and can close.", "With spin–orbit coupling a gap in r²SCAN is usually too narrow, so it needn't be nearer the real one than the gap without."], "values": {"net_doping_per_cm3": [1e+18, 1e+19, 1e+20, 1e+21], "seebeck_coefficient_microvolt_per_K": {"300 K": [-610, -413, -223, -89], "600 K": [-719, -521, -326, -155], "900 K": [-782, -584, -387, -202]}, "seebeck_coefficient_with_scattering_by_density_of_states_microvolt_per_K": {"300 K": [-561, -364, -174, -43], "600 K": [-648, -450, -255, -89], "900 K": [-704, -506, -309, -130]}, "seebeck_coefficient_by_axis_microvolt_per_K": {"a": {"300 K": [-616, -418, -228, -95], "600 K": [-729, -531, -336, -164], "900 K": [-794, -595, -398, -212]}, "c": {"300 K": [-600, -402, -211, -72], "600 K": [-694, -496, -301, -128], "900 K": [-749, -551, -354, -169]}}, "conductivity_over_relaxation_time_1e18_per_ohm_m_s": {"300 K": [0.023, 0.23, 2.3, 24], "600 K": [0.023, 0.23, 2.3, 24], "900 K": [0.023, 0.23, 2.3, 22]}, "conductivity_over_relaxation_time_by_axis_1e18_per_ohm_m_s": {"a": {"300 K": [0.022, 0.22, 2.3, 26], "600 K": [0.025, 0.25, 2.5, 26], "900 K": [0.025, 0.25, 2.5, 26]}, "c": {"300 K": [0.023, 0.23, 2.3, 20], "600 K": [0.021, 0.21, 2.0, 18], "900 K": [0.017, 0.17, 1.7, 15]}}, "fermi_level_above_the_conduction_band_bottom_eV": {"300 K": [-0.12, -0.06, 0.01, 0.14], "600 K": [-0.29, -0.17, -0.05, 0.12], "900 K": [-0.49, -0.31, -0.13, 0.08]}, "conductivity_mass_in_electron_masses": {"300 K": [1.2, 1.2, 1.2, 1.2], "600 K": [1.2, 1.2, 1.2, 1.2], "900 K": [1.2, 1.2, 1.2, 1.3]}, "seebeck_mass_in_electron_masses": {"300 K": [2.5, 2.5, 2.5, 3.1], "600 K": [2.9, 2.9, 2.9, 3.2], "900 K": [3.1, 3.1, 3.1, 3.3]}, "highest_power_factor_over_relaxation_time_1e10_W_per_m_K2_s": {"300 K": 19, "600 K": 56, "900 K": 91}, "doping_at_that_power_factor_per_cm3": {"300 K": 1e+21, "600 K": 1e+21, "900 K": 1e+21}, "seebeck_coefficient_at_that_power_factor_microvolt_per_K": {"300 K": -89, "600 K": -155, "900 K": -202}, "with_a_coefficient_of_at_least_100_microvolt_per_K": {"highest_power_factor_over_relaxation_time_1e10_W_per_m_K2_s": {"300 K": 18}, "doping_at_that_power_factor_per_cm3": {"300 K": 7e+20}, "seebeck_coefficient_at_that_power_factor_microvolt_per_K": {"300 K": -101}}, "gap_of_these_bands_eV": 2.54}, "structure": {"origin_choice": 2, "cell": {"a": 4.064, "c": 9.116}, "sites": [["Ca", "2c", 0.25, 0.25, 0.364], ["Cu", "2a", 0.75, 0.25, 0], ["Te", "2c", 0.25, 0.25, 0.8142], ["F", "2b", 0.75, 0.25, 0.5]], "relaxed_in": "r²SCAN", "starting_structure": "a calculated one from the Alexandria database"}, "ground_state": {"method": "r²SCAN", "program": "dft", "energy_above_hull_meV_per_atom": 49, "magnetic_order": "none"}, "notes_on_the_results": {"notes": ["HSE06's levels were calculated at every k-point. A rough fit to them, from r²SCAN's bands, served only to choose the first of those k-points.", "The bands have a gap of 2.54 eV, against a gap of 2.06 eV in r²SCAN with spin–orbit coupling.", "Within 0.3 eV of their bottom, the conduction bands have minima at M (one valley, shared by 2 bands), at Γ (one valley, 0.01 eV higher), at a point near k = (0.38, 0, 0.5) (4 valleys, 0.11 eV higher) and at Γ (one valley, 0.21 eV higher). Here k is in the reciprocal axes of the conventional cell. Valleys with a barrier of under 15 meV between them count as one. Where two bands cross, the interpolation can make the crossing look like a valley.", "The sums count the calculated bands' states within 1.2 eV of the band edges, with BoltzTraP2's limit on the Fermi function's argument (fd._FD_XMAX) set to 60. For the second set, our script finds the mean squared velocity at each energy in bins of 0.005 meV, on up to eight randomly shifted k-meshes.", "BoltzTraP2 interpolated the bands from 981 k-points that symmetry leaves distinct, and misses further points near the edges by about 1 meV. The crystal's lattice planes lie up to 9.1 Å apart, so each k-point near a band edge was put on a line of 16 across the zone, at right angles to those planes. As a check, the sums were repeated with lines of half as many, and with a Fourier series that is smoother from one line to the next, each time with other random shifts. That changes the given tables of Seebeck coefficients and conductivities by 1% or less, with a coefficient's size taken as at least 86 μV/K and at most 500.", "The highest power factor is sought among the dopings of 10¹⁷ to 10²¹ per cm³ that give the coefficient the carriers' own sign, and leave the Fermi level within 0.5 eV of the gap. At 300, 600 and 900 K it is still rising at one of those limits. At 300 K its coefficient is under 100 μV/K in size, so the carriers' own conduction of heat would leave a poor thermoelectric."]}, "run_times": {"this_property": ["r²SCAN+SOC single point with band energies, 6 runs (8 atoms, 64 k-points): from 16 s (bands at 40 k-points) to 35 s (bands at 92 k-points) on 16 vCPUs (Intel Xeon), summing to 2.4 min.", "r²SCAN+SOC single point with band energies, 2 runs (8 atoms, 64 k-points): 17 s (bands at 3 k-points) and 24 s (bands at 10 k-points) on 4 vCPUs (Intel Xeon).", "Gaussian-process model of a hybrid's correction to the bands, 5 runs: 1 to 3 s each on 4 vCPUs (AMD EPYC), summing to 9 s.", "HSE06+SOC single point with band energies, 4 runs (8 atoms, 32 k-points, light settings): from 63 s (bands at 12 k-points) to 1.9 min (bands at 18 k-points) on 16 vCPUs (Intel Xeon), summing to 6.0 min.", "HSE06+SOC single point with band energies, 9 runs (8 atoms, 32 k-points, light settings): from 3.3 min (bands at 8 k-points) to 23 min (bands at 131 k-points) on 16 vCPUs (Intel Xeon), summing to 98 min.", "BoltzTraP2, band interpolation and Boltzmann transport, 3 runs (8 atoms, 6 bands): from 24 s (521 irreducible k-points) to 31 s (981 irreducible k-points) on 4 vCPUs (Intel Xeon), summing to 80 s.", "BoltzTraP2, band interpolation and search for valleys (8 atoms, 6 bands, 309 irreducible k-points): 5 s on 4 vCPUs (Intel Xeon).", "Together these used 29 vCPU-hours."]}}